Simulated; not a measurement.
{"formula": "Zr4GeTe4", "space_group": "C2/m", "property": "band gap", "method": {"name": "HSE06, without phonons or spin–orbit coupling, but for the values that name the coupling", "program": "dft", "known_error": "In our tests HSE06 closed several narrow gaps, of up to 0.3 eV, and an optical one of 0.75 eV. A zero can also be false where the real crystal has a lower symmetry."}, "notes": ["The calculation keeps the crystal's symmetry, so it could miss a gap that needs orbitals or charges to order, or atoms to pair."], "values": {"band_gap_eV": 0.0, "band_gap_with_spin_orbit_eV": 0.0}, "structure": {"cell": {"a": 13.57, "b": 4.008, "c": 9.965, "beta": 120.26}, "sites": [["Zr", "4i", 0.1811, 0, 0.2738], ["Zr", "4i", 0.4171, 0, 0.0862], ["Ge", "2a", 0, 0, 0], ["Te", "4i", 0.1928, 0, 0.7986], ["Te", "4i", 0.3981, 0, 0.5902]], "relaxed_in": "r²SCAN+rVV10", "starting_structure": "a calculated one from the Alexandria database"}, "ground_state": {"method": "r²SCAN+rVV10", "program": "dft", "energy_above_hull_meV_per_atom": 18, "band_gap_eV": 0.0, "band_gap_with_spin_orbit_eV": 0.0, "magnetic_order": "none"}, "notes_on_the_results": {"notes": ["When HSE06 is made self-consistent with spin–orbit coupling, there is still no gap."]}, "run_times": {"this_property": ["HSE06 single point with band energies (9 atoms, 81 k-points, bands at 11 k-points): 37 s on 16 vCPUs (AMD EPYC).", "r²SCAN+SOC single point with band energies (9 atoms, 120 k-points, with a search for the band edges over many further k-points): 30 s on 16 vCPUs (Intel Xeon).", "HSE06+SOC single point with band energies (9 atoms, 81 k-points, bands at 4 k-points): 3.1 min on 32 vCPUs (AMD EPYC).", "r²SCAN single point (9 atoms, 48 k-points): 9 s on 4 vCPUs (AMD EPYC).", "r²SCAN single point (9 atoms, 400 k-points): 15 s on 16 vCPUs (AMD EPYC).", "r²SCAN single point with band energies (9 atoms, 200 k-points, bands at 283 k-points): 15 s on 16 vCPUs (AMD EPYC).", "Together these used 2.1 vCPU-hours."]}}